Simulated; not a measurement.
{"formula": "Li4Sr2CaAs4", "space_group": "Immm", "property": "band gap", "method": {"name": "HSE06, without phonons or spin–orbit coupling, but for the values that name the coupling", "program": "dft", "known_error": "In our tests on 27 semiconductors to which it gave under 1 eV, HSE06 missed the measured gap by 0.2 eV on average."}, "notes": ["HSE06's band edges were sought on its k-mesh, at points where the ground state's bands lie at or near their edges, and where its own levels pointed to a narrower gap. So a place that symmetry doesn't fix is usually taken from those bands, and is only rough.", "The change that spin–orbit coupling makes to the gap is from HSE06 made self-consistent with it.", "Coordinates of k are in the reciprocal axes of the conventional cell."], "caution": "The crystal's structure or ground state is in some doubt; see the notes after the results.", "values": {"band_gap_eV": 0.28, "gap_type": "indirect", "valence_top_at": "zone-boundary point k = (0, 0, 1)", "conduction_bottom_at": "near k = (0, 0.5, 0.01)", "least_direct_gap_eV": 0.66, "least_direct_gap_at": "near k = (0, 0.47, 0.01)", "band_gap_with_spin_orbit_eV": 0.27, "least_direct_gap_with_spin_orbit_eV": 0.59}, "structure": {"cell": {"a": 4.514, "b": 6.838, "c": 14.759}, "sites": [["Li", "8l", 0, 0.1946, 0.1744], ["Sr", "4i", 0, 0, 0.3691], ["Ca", "2b", 0, 0.5, 0.5], ["As", "4g", 0, 0.3155, 0], ["As", "4j", 0.5, 0, 0.2081]], "relaxed_in": "r²SCAN", "starting_structure": "a calculated one from the Open Quantum Materials Database"}, "ground_state": {"method": "r²SCAN", "program": "dft", "energy_above_hull_meV_per_atom": 5, "band_gap_eV": 0.0, "magnetic_order": "none"}, "notes_on_the_results": {"notes": ["The remaining notes are on the crystal's structure and ground state.", "The ground state's bands, in r²SCAN, touch or overlap only slightly, and that functional can close a real gap."]}, "run_times": {"this_property": ["HSE06 single point with band energies, 9 runs (11 atoms): from 11 s (36 k-points, bands at 4 k-points) to 40 s (72 k-points, bands at 10 k-points) on 16 vCPUs, summing to 3.5 min.", "r²SCAN+SOC single point with band energies (11 atoms, 135 k-points, with a search for the band edges over many further k-points): 7 s on 16 vCPUs (AMD EPYC).", "HSE06+SOC single point with band energies, 3 runs (11 atoms, 48 k-points): from 95 s (bands at 11 k-points) to 4.3 min (bands at 10 k-points) on 16 vCPUs, summing to 8.7 min.", "Together these used 3.3 vCPU-hours."]}}